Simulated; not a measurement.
{"formula": "TcI4", "space_group": "P2/c", "property": "electric field gradients and quadrupole couplings", "method": {"name": "r²SCAN+rVV10", "program": "dft", "known_error": "In our tests on 74 crystals, none a known magnet or with a U, 83 quadrupole couplings lay typically 10% from the measured ones, but small ones can be far off, and in four salts with nearly degenerate d orbitals Fe's Mössbauer splittings were mostly 1.6 to 3 times too large."}, "notes": ["The gradients are for atoms at rest. Vzz is the tensor's principal value of largest size. A coupling is the size of eQVzz/h, for the isotope's tabulated quadrupole moment Q (Stone, IAEA, INDC(NDS)-0833, 2021). A site's number counts its element's sites in the structure's order.", "Spin–orbit coupling is left out, which can move the gradients at and beside I. In our tests it moved some heavy elements' by next to nothing, and Bi's in Bi₂Se₃ by over half.", "The gradients are those of the magnetic state, whose order, uneven filling of the orbitals or slight distortion can give a site a gradient or an asymmetry that the structure's symmetry forbids. Where it makes a site's atoms differ, the largest is given. An NQR line leaves out the hyperfine field of that order, which would split it.", "The remaining notes are on the crystal's structure and ground state.", "Without a U, the gap in r²SCAN+rVV10 of a compound with moments on an open d shell can be several times too narrow.", "With spin–orbit coupling a gap in r²SCAN+rVV10 is usually too narrow, so it needn't be nearer the real one than the gap without.", "r²SCAN+rVV10 can choose the wrong magnetic order, or give one to a crystal that really has none."], "caution": "The crystal's structure or ground state is in some doubt; see the notes after the results.", "structure": {"cell": {"a": 6.922, "b": 8.047, "c": 6.843, "beta": 108.08}, "sites": [["Tc", "2e", 0, 0.1409, 0.25], ["I", "4g", 0.2327, 0.116, 0.9934], ["I", "4g", 0.2504, 0.3644, 0.4721]], "relaxed_in": "r²SCAN+rVV10", "starting_structure": "a calculated one from the Alexandria database"}, "values": {"sites": {"Tc": {"Vzz_1e21_V_per_m2": 2.18, "asymmetry": 0.15, "isotope": "99Tc", "quadrupole_coupling_size_MHz": 6.79, "highest_NQR_line_MHz": 1.13}, "I1": {"Vzz_1e21_V_per_m2": -45.6, "asymmetry": 0.35, "Vzz_axis": "at 89° to its shortest bond (to Tc)", "isotope": "127I", "quadrupole_coupling_size_MHz": 759, "highest_NQR_line_MHz": 223}, "I2": {"Vzz_1e21_V_per_m2": 46.8, "asymmetry": 0.27, "Vzz_axis": "towards a neighbouring Tc", "isotope": "127I", "quadrupole_coupling_size_MHz": 779, "highest_NQR_line_MHz": 230}}}, "ground_state": {"method": "r²SCAN+rVV10", "program": "dft", "energy_above_hull_meV_per_atom": 0, "magnetic_order": "antiferromagnetic"}, "notes_on_the_results": {"notes": ["By Löwdin's projections, I1's p orbital along the axis of Vzz holds 1.90 electrons, and the two across it 1.61 each on average; I2's p orbital along the axis of Vzz holds 1.51 electrons, and the two across it 1.84 each on average. These counts move charge from anions to cations, so they compare only between sites with like neighbours, and to about 0.03 electron. In our tests such counts followed large changes of a gradient, but not always those of about 10%.", "The remaining notes are on the crystal's structure and ground state.", "The ground state's band edges weren't searched for again with spin–orbit coupling, so its gap with that may be too wide."]}, "run_times": {"this_property": ["r²SCAN+rVV10 single point with electric field gradients (20 atoms, 75 k-points, spin-polarised): 3.2 min on 16 vCPUs (Intel Xeon).", "r²SCAN+rVV10 single point (20 atoms, 75 k-points, spin-polarised): 2.5 min on 16 vCPUs (Intel Xeon).", "Together these used 91 vCPU-minutes."]}}